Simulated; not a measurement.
{"formula": "ZrCl4", "space_group": "P2/c", "property": "relaxed structure and ground state", "method": {"name": "PBE", "program": "VASP 6.6.1", "in_general": "The crystal is relaxed with density functional theory in VASP, a plane-wave PAW code, using PBE, a GGA functional, with spin. DFT starts from a learned potential's guess (PET-MAD or PET-OMat) where that lies near the starting structure, and from the starting structure too where the guess goes far. A few collinear magnetic orders are tried wherever a moment survives, and the relaxation keeps the starting symmetry unless such an order lowers it. All this is at 0 K, for perfectly ordered crystals, without zero-point energy, spin–orbit coupling, a Hubbard U or long-range dispersion forces. VASP gives the energies, forces and stresses, and our own optimiser moves the atoms and the cell, with the stress corrected for the finite cutoff.", "caveats": ["A structure of 1931 has it as cubic. This is the accepted monoclinic one, with chains of octahedra."]}, "caution": "Some of these results are doubtful; see the notes after them.", "values": {"volume_Å3_per_atom": 35.7, "density_g_per_cm3": 2.17, "formation_energy_eV_per_atom": -1.859, "band_gap_eV": 3.74, "least_direct_gap_eV": 3.77, "magnetic_order": "none"}, "structure": {"cell": {"a": 7.037, "b": 8.335, "c": 6.351, "beta": 106.58}, "sites": [["Zr", "2e", 0, 0.1488, 0.25], ["Cl", "4g", 0.2033, 0.0954, 0.9904], ["Cl", "4g", 0.2309, 0.3288, 0.4608]], "relaxed_in": "PBE", "starting_structure": "a measured one from the Crystallography Open Database", "before_relaxation": {"space_group": "P2/c", "cell": {"a": 6.361, "b": 7.407, "c": 6.256, "beta": 109.3}, "sites": [["Zr", "2e", 0, 0.1641, 0.25], ["Cl", "4g", 0.2263, 0.1076, 0.9978], ["Cl", "4g", 0.2552, 0.3629, 0.4795]]}}, "measured": ["Measured at an unlisted temperature: a = 6.361 Å, b = 7.407 Å, c = 6.256 Å and β = 109.30° (Krebs, Zeitschrift für anorganische und allgemeine Chemie 378, 263, 1970; COD 1537550). The relaxed volume is 28.3% larger. In the measured cell, the relaxed fractional coordinates put every atom within 0.30 Å of its measured place."], "notes_on_the_results": {"notes": ["Relaxed ZrCl₄: space group P2/c, 10 atoms in the primitive cell, 35.70 Å³ per atom, 2.17 g/cm³", "Neighbours: Zr has 6 Cl (2 at 2.33, 2 at 2.51 and 2 at 2.70 Å) [ZrCl₆ octahedron, uneven bonds, angles 79 to 100°]. Cl1 has 2 Zr at 2.51 and 2.70 Å (101° apart). Cl2 has 1 Zr at 2.33 Å.", "The strongest bonds, judged by their lengths, form chains, and the shortest contact between those is Cl–Cl at 4.27 Å.", "Formation energy: −1.859 eV per atom, from hcp Zr (space group P6_3/mmc) and Cl₂ molecules.", "Magnetism: no moments survive from a start with parallel spins.", "Band gap (PBE): 3.74 eV, indirect, from Γ to the zone-boundary point k = (0, 0.5, 0). The least direct gap is 3.77 eV, at the zone-boundary point k = (0, 0.5, 0). Here k is in the reciprocal axes of the conventional cell."], "on_the_method": {"caveats": ["Its layers, chains or molecules are all but unbound in this functional, so its volume probably depends on where the relaxation stopped."]}}, "run_times": {"this_calculation": ["VASP, PBE single point (10 atoms, 16 k-points, spin-polarised, light settings): 28 s on 16 vCPUs (AMD EPYC).", "The learned potential PET-OMat, finite-difference Hessian to precondition DFT's relaxation, 3 runs (10 atoms): 10 to 13 s each on 4 vCPUs (AMD EPYC), summing to 35 s.", "VASP, PBE relaxation, 3 runs (10 atoms): from 74 s (16 k-points, 3 steps) to 3.5 min (16 k-points, 9 steps) on 16 vCPUs, summing to 7.8 min.", "VASP, PBE single point with band energies (10 atoms, 36 k-points, bands at 128 k-points): 2.0 min on 16 vCPUs (AMD EPYC).", "Together these used 2.8 vCPU-hours."]}}